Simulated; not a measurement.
{"formula": "BaMo2O5(SeO3)2", "space_group": "Cmc2_1", "property": "electric field gradients and quadrupole couplings", "method": {"name": "r²SCAN", "program": "dft", "known_error": "In our tests on 74 crystals, 83 quadrupole couplings of various elements lay typically 10% from the measured ones, and within 25% four times in five, though small ones can be far off."}, "notes": ["The gradients are for atoms at rest. Vzz is the tensor's principal value of largest size. A coupling is the size of eQVzz/h, for the isotope's tabulated quadrupole moment Q (Stone, IAEA, INDC(NDS)-0833, 2021). A site's number counts its element's sites in the structure's order.", "The remaining notes are on the crystal's structure and ground state.", "The gap in r²SCAN is typically 20 to 30% too narrow, by our tests."], "structure": {"cell": {"a": 15.847, "b": 7.99, "c": 7.847}, "sites": [["Ba", "4a", 0, 0.2281, 0], ["Mo", "8b", 0.1082, 0.2661, 0.4886], ["Se", "8b", 0.2087, 0.0849, 0.1384], ["O", "4a", 0, 0.184, 0.4106], ["O", "8b", 0.0897, 0.2422, 0.7026], ["O", "8b", 0.0915, 0.4757, 0.4582], ["O", "8b", 0.1409, 0.2263, 0.2258], ["O", "8b", 0.1424, 0.0066, 0.9886], ["O", "8b", 0.2354, 0.2784, 0.5095]], "relaxed_in": "r²SCAN", "starting_structure": "a calculated one from the Materials Project"}, "values": {"sites": {"Ba": {"Vzz_1e21_V_per_m2": -9.64, "asymmetry": 0.79, "isotope": "137Ba", "quadrupole_coupling_size_MHz": 55.0, "highest_NQR_line_MHz": 30.2}, "Mo": {"Vzz_1e21_V_per_m2": -6.27, "asymmetry": 0.33, "isotope": "95Mo", "quadrupole_coupling_size_MHz": 3.33, "highest_NQR_line_MHz": 0.98}, "Se": {"Vzz_1e21_V_per_m2": -34.4, "asymmetry": 0.09}, "O1": {"Vzz_1e21_V_per_m2": 4.94, "asymmetry": 0.27, "Vzz_axis": "along a", "isotope": "17O", "quadrupole_coupling_size_MHz": 3.06, "highest_NQR_line_MHz": 0.905}, "O2": {"Vzz_1e21_V_per_m2": 5.11, "asymmetry": 0.43, "Vzz_axis": "at 83° to its shortest bond (to Mo)", "isotope": "17O", "quadrupole_coupling_size_MHz": 3.16, "highest_NQR_line_MHz": 0.917}, "O3": {"Vzz_1e21_V_per_m2": 4.97, "asymmetry": 0.1, "Vzz_axis": "at 83° to its shortest bond (to Mo)", "isotope": "17O", "quadrupole_coupling_size_MHz": 3.08, "highest_NQR_line_MHz": 0.922}, "O4": {"Vzz_1e21_V_per_m2": 13.8, "asymmetry": 0.21, "Vzz_axis": "towards a neighbouring Se", "isotope": "17O", "quadrupole_coupling_size_MHz": 8.52, "highest_NQR_line_MHz": 2.53}, "O5": {"Vzz_1e21_V_per_m2": 14.3, "asymmetry": 0.17, "Vzz_axis": "towards a neighbouring Se", "isotope": "17O", "quadrupole_coupling_size_MHz": 8.82, "highest_NQR_line_MHz": 2.63}, "O6": {"Vzz_1e21_V_per_m2": 13.9, "asymmetry": 0.29, "Vzz_axis": "towards a neighbouring Se", "isotope": "17O", "quadrupole_coupling_size_MHz": 8.58, "highest_NQR_line_MHz": 2.53}}}, "ground_state": {"method": "r²SCAN", "program": "dft", "energy_above_hull_meV_per_atom": 0, "magnetic_order": "none"}, "notes_on_the_results": {"notes": ["By Löwdin's projections, O4's p orbital along the axis of Vzz holds 1.41 electrons, and the two across it 1.78 each on average; O5's p orbital along the axis of Vzz holds 1.40 electrons, and the two across it 1.78 each on average; O6's p orbital along the axis of Vzz holds 1.39 electrons, and the two across it 1.77 each on average. These counts move charge from anions to cations, so they compare only between sites with like neighbours, and to about 0.03 electron. In our tests such counts followed large changes of a gradient, but not always those of about 10%."]}, "run_times": {"this_property": ["r²SCAN single point with electric field gradients (32 atoms, 90 k-points): 23 s on 16 vCPUs (AMD EPYC).", "r²SCAN single point (32 atoms, 90 k-points): 41 s on 16 vCPUs (AMD EPYC).", "Together these used 17 vCPU-minutes."]}}